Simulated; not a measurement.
{"formula": "CaBi2O6", "space_group": "P4_2/mnm", "property": "band gap under pressure", "method": {"name": "r²SCAN, from cells of slightly less and more volume with the shape and atoms relaxed, at 0 K", "program": "dft", "known_error": "In our tests of r²SCAN on nine mostly stiff crystals without moments, the gap's dE/d ln V was on average 1.0 eV from the measured one and its dE/dP 7 meV per GPa, though a soft crystal's error per GPa can be many times that."}, "notes": ["The remaining notes are on the crystal's structure and ground state.", "The ground state's two gaps alone don't show whether spin–orbit coupling has inverted the bands."], "caution": "Some of these results are doubtful; see the notes after them.", "structure": {"cell": {"a": 5.013, "c": 10.111}, "sites": [["Ca", "2a", 0, 0, 0], ["Bi", "4e", 0, 0, 0.3328], ["O", "4f", 0.3178, 0.3178, 0], ["O", "8j", 0.2979, 0.2979, 0.3214]], "relaxed_in": "r²SCAN", "starting_structure": "a guess, made by putting other elements into another crystal's structure, and relaxing or resizing it with learned potentials"}, "values": {"gap_slope_with_pressure_meV_per_GPa": null, "gap_slope_with_log_volume_eV": null, "least_direct_gap_slope_with_log_volume_eV": null, "hydrostatic_bulk_modulus_GPa": 129}, "ground_state": {"method": "r²SCAN", "program": "dft", "energy_above_hull_meV_per_atom": 55, "band_gap_eV": 0.09, "band_gap_with_spin_orbit_eV": 0.12, "magnetic_order": "none"}, "notes_on_the_results": {"notes": ["With 1% less and more volume (steps of 0.01 in ln V), and the shape and atoms relaxed, the pressure changes by +1.32 and −1.25 GPa, which is a bulk modulus of 129 GPa. Each 1% of volume changes a by 0.40% and c by 0.20%.", "The r²SCAN gap falls under 0.05 eV, which counts as none, when stretched, so no slope is given. From the squeezed cell to the stretched one, the conduction bands begin 0.139, 0.088 and 0.039 eV above the top of the valence bands.", "Spin–orbit coupling may invert the bands, and these values, which leave it out, could then be far off.", "The remaining notes are on the crystal's structure and ground state.", "Another structure of this formula, one built by analogy with a form of SrBi₂O₆, in space group P-31m, lies 27 meV per atom below the crystal.", "In r²SCAN, a gap as narrow as this crystal's is often half the real one, or less."]}, "run_times": {"this_property": ["r²SCAN relaxation in a fixed cell, 5 runs (18 atoms, 384 k-points): from 8 s (1 step) to 20 s (4 steps) on 16 vCPUs (AMD EPYC), summing to 70 s.", "r²SCAN single point with band energies, 2 runs (18 atoms): 9 s (100 k-points, bands at 69 k-points) and 10 s (192 k-points, bands at 108 k-points) on 16 vCPUs (AMD EPYC).", "Together these used 24 vCPU-minutes."]}}